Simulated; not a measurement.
{"material": "amorphous SiO₂/largely crystalline HfO₂ with an oxide layer of 50% Gd and 50% La, at 10.9×10¹⁴ cations/cm²", "family": "thinner and thicker dipole layers between amorphous silica and largely crystalline hafnia", "design": {"dopant": "Gd", "codopant": "La", "share": 50, "cations": 12}, "added_cations_1e14_per_cm2": {"Gd": 5.44, "La": 5.44}, "method": "Learned potentials made this structure. NEP89 quenched the two films, and PET-MAD relaxed them, and then, with every mass set to 25 u, melted the middle of the stack at 5000 K, held it at 3200 K for 4.5 ps, cooled it to 1400 K in 9 ps and then to 100 K, and relaxed it. r²SCAN in VASP at 420 eV (PAW, Γ point, dipole correction) then relaxed it for up to 12 steps, towards 0.12 eV/Å. Atoms tagged 0 stayed where the potentials put them, and those tagged 2 moved as one body. A threshold shift is the vacuum step of a blank, which is the same stack with a layer of HfO₂, less this stack's. The learned potential is poor for open 4f shells, so it melted Y in place of Gd, and only the DFT relaxation tells the two apart. There Gd is trivalent, with its 4f electrons held in the core, so their levels are left out of the gap. Our DFT code has no PAW file of Eu, Gd or Yb with 4f in the core, so VASP calculated these cells. The undoped ones are our DFT code's. The blank's layer has as many cations as this one. What HSE06 adds to the blank is taken from a blank with eight. No cell was tested for whether bonds still join the silica to the hafnia.", "check_against_measurements": "At this dose the method failed its check. With La, Al and Y, mean shifts from the blank were 0.37 V off, where predicting no shift gives 0.29, though the three came out in the measured order. From the stack with no layer, which wasn't the check's zero, they were 0.20 V off. The measured values were interpolated or scaled from other doses, and the other elements and quantities are unchecked at this one. Measured with Gd alone, in other stacks: about −0.35 V from a cap of unknown dose, though +0.11 V without the gate's silicon overlayer (Caraveo-Frescas et al., Applied Physics Letters, 2012). Measured with La alone, in other stacks: −55 mV for each 10¹⁴/cm² (Suarez-Segovia et al., IEEE Electron Device Letters), and −0.35 V from a cap of unknown dose (Sato et al., VLSI Symposium 2008).", "limits": "There is no silicon channel, gate metal or fixed charge, and the layer was put at the interface by hand. The potentials have no explicit long-range electrostatics. PET-MAD's energies favour large dipoles more than r²SCAN's do, so it probably exaggerates differences between layers. The slab's free faces can set its gap. The melt's height is fixed by an assumed volume for each oxide, which the added thickness mostly repeats.", "note": "This is one small glass. Its step scatters from glass to glass by 0.6 to 1.2 V, depending on the layer, so only the mean of many is a prediction. A state's shares are of its weight inside VASP's PAW spheres, and another division would give other shares.", "zero_of_the_shifts": "The blank only adds HfO₂ to HfO₂, which should shift nothing, yet its vacuum step lies 0.41 ± 0.05 V from that of the stack with no layer, for an unknown cause. So the zero of these shifts is unsure by about that much, and those from the blank were mostly more negative than the measured ones.", "threshold_shift_of_all_cells_V": {"mean": -0.717, "standard_error": 0.077, "cells": 127, "mean_from_the_stack_with_no_layer": -0.307}, "r2SCAN": {"vacuum_step_hafnia_less_silica_eV": -2.46, "slab_gap_eV": 3.335, "highest_filled_state_shares": {"O": 0.97, "Si": 0.0, "Hf": 0.0, "Gd": 0.02, "La": 0.01}, "lowest_empty_state_shares": {"O": 0.13, "Si": 0.0, "Hf": 0.73, "Gd": 0.08, "La": 0.06}, "threshold_shift_V": 0.529, "largest_force_left_eV_per_angstrom": 0.158, "dopants": {"Gd": {"effective_coordination_number": 5.11, "oxygen_bond_angstrom": 2.279, "share_of_its_oxygens_on_Si": 0.34, "share_of_its_oxygens_on_Hf": 0.69}, "La": {"effective_coordination_number": 4.55, "oxygen_bond_angstrom": 2.382, "share_of_its_oxygens_on_Si": 0.4, "share_of_its_oxygens_on_Hf": 0.52}}, "Si_O_Si_bridges": 41, "oxygens_on_one_Si": 14, "O_O_bonds": 0}, "structure_from_the_learned_potentials": {"cell_angstrom": [10.5, 10.5, 31.0], "elements": "O O O Si O Si O Si O O O Si Si O Si O Si O O Si O O O Si Si O O O Si Si O Si O Si O Si O Si O Si O O Si O Si O O O O Si O O O O O O O O O O Si O Si O Si O O O O O Si O O O O O Hf O Hf Hf Hf Hf O O O O Hf O O Hf O O Hf O O Hf O O Hf O O O Hf O O O O Hf O Hf Hf O O O Hf O Hf O Hf O Hf O O Hf O O O O O O O O O O Hf Hf O Hf O Hf O O Hf O O O Gd O O O Gd La O O Gd O O O Gd La O O O O La La O Gd O Gd La O O La", "tags": "000101100101110000010110110111000110101010011011010010101100001101010001111121112211212122222212221121112121221222111212111222212112112122122112111111111111111111111111111111", "positions_angstrom": [[5.747, 2.725, 7.695], [1.735, 3.892, 5.726], [0.318, 4.396, 7.873], [6.251, 3.081, 9.18], [6.294, 5.914, 7.555], [3.562, 3.754, 10.451], [7.489, 3.849, 14.319], [0.259, 4.372, 6.245], [9.318, 0.576, 5.464], [5.105, 3.443, 13.551], [5.131, 6.697, 5.459], [0.027, 10.127, 11.046], [0.883, 4.884, 9.348], [2.416, 8.113, 16.014], [8.843, 1.992, 6.125], [10.344, 5.91, 5.842], [7.461, 5.685, 8.657], [9.013, 8.357, 6.104], [1.593, 8.544, 7.828], [5.722, 7.58, 13.893], [6.5, 4.325, 5.504], [5.488, 9.039, 10.022], [9.64, 9.799, 12.341], [5.953, 2.95, 6.106], [1.484, 8.028, 9.344], [4.745, 8.852, 14.178], [3.918, 0.04, 8.691], [0.105, 4.575, 10.703], [8.919, 3.95, 15.082], [4.226, 8.917, 9.077], [9.634, 3.344, 5.635], [9.035, 6.769, 6.306], [1.346, 0.962, 8.497], [4.971, 4.858, 12.742], [8.561, 3.717, 16.655], [6.416, 5.857, 5.926], [0.361, 8.771, 10.232], [2.049, 9.017, 6.346], [6.533, 1.811, 10.08], [10.226, 0.905, 8.528], [7.31, 6.514, 10.043], [4.352, 7.884, 7.798], [3.193, 3.701, 6.454], [1.149, 6.485, 9.271], [7.337, 6.418, 11.663], [0.735, 9.336, 5.488], [2.947, 8.379, 9.987], [2.383, 4.248, 9.516], [9.304, 1.963, 7.694], [6.437, 2.637, 14.097], [8.743, 6.346, 7.879], [9.842, 10.011, 7.801], [9.657, 5.305, 14.725], [4.4, 3.028, 5.541], [6.544, 7.694, 12.44], [3.531, 5.275, 6.935], [5.004, 3.944, 9.79], [3.381, 2.155, 10.832], [7.236, 1.981, 5.79], [2.794, 10.474, 6.453], [9.833, 9.723, 6.201], [7.792, 6.409, 5.351], [2.501, 1.412, 12.018], [7.017, 1.439, 13.181], [3.943, 6.858, 6.561], [9.824, 0.754, 10.095], [7.516, 4.09, 8.974], [8.781, 6.301, 12.339], [2.828, 7.73, 5.748], [3.059, 2.506, 7.576], [2.815, 0.906, 7.806], [6.787, 7.255, 15.022], [3.076, 3.76, 19.248], [6.139, 1.96, 15.552], [3.012, 6.437, 18.02], [0.287, 6.263, 20.648], [0.438, 5.615, 25.218], [8.414, 9.743, 15.277], [4.046, 2.832, 21.012], [9.802, 2.767, 18.05], [2.189, 8.279, 24.114], [7.437, 5.616, 25.218], [5.558, 3.77, 19.8], [9.844, 2.736, 14.499], [7.439, 6.868, 23.635], [3.807, 8.625, 19.676], [9.187, 8.279, 24.117], [5.794, 8.273, 22.008], [7.436, 4.144, 23.831], [5.684, 3.028, 24.121], [0.437, 9.394, 23.831], [9.186, 4.468, 25.646], [7.439, 0.363, 25.224], [7.435, 1.617, 23.643], [0.843, 0.388, 14.498], [0.438, 0.362, 25.225], [5.692, 9.716, 25.646], [2.187, 4.465, 25.648], [7.429, 3.506, 20.969], [2.198, 8.313, 21.952], [7.44, 9.396, 23.827], [8.325, 7.528, 19.499], [9.9, 6.704, 18.575], [5.737, 9.555, 17.386], [5.682, 1.66, 25.597], [5.598, 6.545, 20.189], [2.186, 6.908, 25.586], [0.366, 8.233, 21.188], [5.687, 6.91, 25.588], [3.936, 5.615, 25.217], [2.456, 8.382, 17.968], [3.934, 4.142, 23.828], [9.185, 9.714, 25.649], [9.189, 1.658, 25.597], [1.479, 2.334, 14.857], [8.956, 8.264, 22.002], [4.91, 10.337, 19.047], [2.185, 1.655, 25.599], [4.446, 5.352, 18.992], [5.685, 4.47, 25.643], [4.003, 7.481, 21.343], [5.802, 2.755, 22.018], [9.147, 0.957, 17.882], [2.185, 3.025, 24.123], [0.437, 6.867, 23.633], [3.938, 6.868, 23.633], [2.19, 9.713, 25.644], [4.69, 6.19, 13.713], [9.19, 6.908, 25.591], [8.036, 3.153, 19.151], [1.852, 4.385, 14.651], [0.437, 1.615, 23.641], [2.159, 3.246, 21.808], [5.035, 4.787, 17.184], [9.185, 3.027, 24.122], [1.398, 4.622, 20.183], [3.934, 1.616, 23.641], [5.69, 8.279, 24.114], [0.73, 8.226, 19.046], [3.94, 0.362, 25.224], [3.942, 9.395, 23.83], [8.015, 5.28, 21.306], [7.354, 7.078, 21.223], [0.437, 4.142, 23.831], [10.307, 10.173, 20.911], [3.615, 0.549, 12.84], [4.756, 0.215, 15.789], [9.463, 7.503, 16.883], [3.639, 4.685, 11.817], [6.351, 5.144, 11.991], [9.158, 0.669, 13.948], [3.13, 5.815, 15.653], [1.66, 2.533, 12.788], [1.5, 0.196, 11.525], [2.683, 1.922, 17.922], [9.036, 2.451, 21.797], [1.042, 7.133, 13.457], [0.198, 4.873, 18.485], [0.429, 5.148, 12.806], [5.648, 0.305, 11.393], [0.676, 2.67, 19.631], [3.599, 1.133, 20.256], [3.168, 1.723, 15.756], [4.962, 1.572, 17.953], [8.117, 9.49, 17.515], [7.976, 0.101, 21.684], [0.897, 2.572, 16.837], [6.414, 3.128, 17.506], [3.078, 10.26, 17.758], [0.621, 1.544, 21.427], [9.019, 7.572, 14.422], [6.674, 10.418, 19.951], [3.124, 5.759, 20.744], [2.114, 9.091, 13.708]]}, "structure_after_r2SCAN": {"cell_angstrom": [10.5, 10.5, 31.0], "elements": "O O O Si O Si O Si O O O Si Si O Si O Si O O Si O O O Si Si O O O Si Si O Si O Si O Si O Si O Si O O Si O Si O O O O Si O O O O O O O O O O Si O Si O Si O O O O O Si O O O O O Hf O Hf Hf Hf Hf O O O O Hf O O Hf O O Hf O O Hf O O Hf O O O Hf O O O O Hf O Hf Hf O O O Hf O Hf O Hf O Hf O O Hf O O O O O O O O O O Hf Hf O Hf O Hf O O Hf O O O Gd O O O Gd La O O Gd O O O Gd La O O O O La La O Gd O Gd La O O La", "tags": "000101100101110000010110110111000110101010011011010010101100001101010001111121112211212122222212221121112121221222111212111222212112112122122112111111111111111111111111111111", "positions_angstrom": [[5.747, 2.725, 7.695], [1.735, 3.892, 5.726], [0.318, 4.396, 7.873], [6.253, 3.087, 9.173], [6.294, 5.914, 7.555], [3.549, 3.722, 10.448], [7.397, 3.792, 14.306], [0.259, 4.372, 6.245], [9.318, 0.576, 5.464], [5.049, 3.345, 13.462], [5.131, 6.697, 5.459], [0.069, 10.089, 11.016], [0.875, 4.859, 9.34], [2.184, 8.183, 15.996], [8.843, 1.992, 6.125], [10.344, 5.91, 5.842], [7.461, 5.685, 8.657], [9.013, 8.357, 6.104], [1.593, 8.544, 7.828], [5.663, 7.499, 13.909], [6.5, 4.325, 5.504], [5.518, 9.043, 9.996], [9.725, 9.705, 12.333], [5.953, 2.95, 6.106], [1.526, 7.994, 9.329], [4.591, 8.699, 14.173], [3.918, 0.04, 8.691], [0.047, 4.553, 10.659], [8.844, 3.916, 15.033], [4.244, 8.916, 9.063], [9.634, 3.344, 5.635], [9.035, 6.769, 6.306], [1.346, 0.962, 8.497], [4.948, 4.794, 12.717], [8.506, 3.615, 16.595], [6.416, 5.857, 5.926], [0.395, 8.736, 10.21], [2.049, 9.017, 6.346], [6.558, 1.816, 10.064], [10.226, 0.905, 8.528], [7.283, 6.512, 10.045], [4.352, 7.884, 7.798], [3.193, 3.701, 6.454], [1.224, 6.444, 9.277], [7.297, 6.373, 11.657], [0.735, 9.336, 5.488], [2.978, 8.366, 9.982], [2.341, 4.155, 9.532], [9.304, 1.963, 7.694], [6.37, 2.566, 14.04], [8.743, 6.346, 7.879], [9.842, 10.011, 7.801], [9.556, 5.3, 14.752], [4.4, 3.028, 5.541], [6.484, 7.619, 12.461], [3.531, 5.275, 6.935], [4.985, 3.918, 9.78], [3.419, 2.122, 10.885], [7.236, 1.981, 5.79], [2.794, 10.474, 6.453], [9.833, 9.723, 6.201], [7.792, 6.409, 5.351], [2.498, 1.4, 12.054], [6.962, 1.393, 13.099], [3.943, 6.858, 6.561], [9.838, 0.727, 10.103], [7.516, 4.09, 8.974], [8.743, 6.256, 12.338], [2.828, 7.73, 5.748], [3.059, 2.506, 7.576], [2.815, 0.906, 7.806], [6.744, 7.275, 15.053], [2.976, 3.769, 19.21], [6.055, 1.867, 15.478], [2.962, 6.483, 17.927], [0.138, 6.19, 20.614], [0.317, 5.534, 25.149], [8.386, 9.728, 15.208], [3.942, 2.816, 20.947], [9.678, 2.703, 18.026], [2.068, 8.198, 24.045], [7.316, 5.534, 25.149], [5.447, 3.753, 19.769], [9.797, 2.769, 14.362], [7.318, 6.786, 23.566], [3.684, 8.618, 19.636], [9.066, 8.197, 24.048], [5.677, 8.217, 21.963], [7.315, 4.062, 23.762], [5.564, 2.947, 24.051], [0.316, 9.313, 23.762], [9.065, 4.386, 25.577], [7.318, 0.282, 25.155], [7.314, 1.536, 23.574], [0.802, 0.384, 14.44], [0.317, 0.281, 25.156], [5.571, 9.635, 25.577], [2.067, 4.384, 25.579], [7.298, 3.458, 20.905], [2.071, 8.258, 21.909], [7.319, 9.315, 23.758], [8.202, 7.466, 19.453], [9.783, 6.654, 18.542], [5.603, 9.514, 17.321], [5.562, 1.578, 25.528], [5.466, 6.511, 20.141], [2.065, 6.826, 25.517], [0.237, 8.143, 21.158], [5.566, 6.829, 25.519], [3.815, 5.534, 25.147], [2.313, 8.374, 17.942], [3.813, 4.061, 23.759], [9.064, 9.633, 25.58], [9.068, 1.576, 25.528], [1.401, 2.309, 14.833], [8.831, 8.176, 21.957], [4.787, 10.305, 18.965], [2.064, 1.574, 25.53], [4.336, 5.336, 18.909], [5.564, 4.388, 25.573], [3.88, 7.466, 21.258], [5.682, 2.69, 21.965], [8.963, 0.92, 17.949], [2.064, 2.944, 24.054], [0.316, 6.786, 23.564], [3.817, 6.787, 23.564], [2.069, 9.632, 25.575], [4.7, 6.074, 13.752], [9.069, 6.827, 25.521], [7.956, 3.239, 19.098], [1.754, 4.323, 14.667], [0.316, 1.534, 23.572], [2.066, 3.216, 21.761], [4.955, 4.782, 17.141], [9.064, 2.946, 24.053], [1.292, 4.595, 20.13], [3.814, 1.535, 23.572], [5.569, 8.198, 24.045], [0.622, 8.15, 19.044], [3.819, 0.281, 25.155], [3.821, 9.314, 23.761], [7.837, 5.227, 21.268], [7.217, 7.023, 21.156], [0.316, 4.061, 23.762], [10.183, 10.065, 20.862], [3.569, 0.548, 12.95], [4.594, 0.174, 15.682], [9.393, 7.482, 16.871], [3.609, 4.678, 11.797], [6.331, 5.081, 11.969], [9.109, 0.656, 13.838], [2.894, 5.936, 15.52], [1.611, 2.524, 12.762], [1.534, 0.181, 11.494], [2.559, 1.91, 17.895], [8.906, 2.374, 21.729], [1.129, 6.986, 13.504], [0.145, 4.853, 18.427], [0.359, 5.022, 12.789], [5.573, 0.336, 11.308], [0.589, 2.647, 19.558], [3.492, 1.126, 20.186], [3.082, 1.77, 15.74], [4.869, 1.526, 17.908], [7.972, 9.431, 17.423], [7.85, 0.025, 21.597], [0.711, 2.436, 16.766], [6.311, 3.099, 17.432], [2.968, 10.235, 17.711], [0.532, 1.463, 21.335], [8.969, 7.531, 14.397], [6.539, 10.356, 19.888], [2.976, 5.787, 20.649], [2.009, 9.052, 13.639]]}, "run_times": ["melt and quench of 2 cells with the learned potential PET-MAD, 64 runs (174 atoms): 2,532 to 4,941 s each on 4 vCPUs (AMD EPYC, Intel Xeon).", "r²SCAN relaxation in VASP, 127 runs (174 atoms): 2,236 to 8,205 s each on 16 vCPUs (AMD EPYC, Intel Xeon).", "HSE06 single point in VASP, 4 runs (174 atoms): 1,864 to 2,504 s each on 16 vCPUs (AMD EPYC, Intel Xeon)."]}